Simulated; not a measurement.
{"formula": "RbCdVBr6", "space_group": "C2", "property": "magnetic ground state among collinear orders", "method": {"name": "r²SCAN+U+rVV10 (U = 1 eV on V)", "program": "dft", "known_error": "On oxides and halides with a U in our tests, it told rightly whether a magnet has a net moment or is an antiferromagnet in 158 of 184, missed measured ordered moments by 0.3 μB on average, and gave an order to 10 of 11 that really have none. Its competing phases and elements may have used any of our builds. Put on one zero, their energies agreed within 0.13 meV per atom in nine of ten, but about one magnetic run in fifty ended in another state."}, "notes": ["The moments are spins alone, and a site's is that within a sphere whose radius is about 0.4 of its atom's shortest bond.", "The crystal's structure is within 0.1 Å of space group P312.", "In our tests on five chlorides and bromides, the gap in r²SCAN with a U was up to 1.5 eV too narrow.", "With a U, an order of the d orbitals can distort a crystal far more than it really does."], "caution": "Some of these results are doubtful; see the notes after them.", "structure": {"cell": {"a": 6.904, "b": 11.981, "c": 7.375, "beta": 90.44}, "sites": [["Rb", "2a", 0, 0, 0], ["Cd", "2b", 0, 0.3331, 0.5], ["V", "2b", 0, 0.6675, 0.5], ["Br", "4c", 0.1232, 0.5106, 0.7084], ["Br", "4c", 0.1677, 0.8081, 0.706], ["Br", "4c", 0.1999, 0.178, 0.7031]], "relaxed_in": "r²SCAN+U+rVV10 (U = 1 eV on V)", "starting_structure": "a calculated one from the Alexandria database"}, "values": {"magnetic_order": "antiferromagnetic", "kind_of_order_is_decided_in_this_method": true, "net_moment_μB_per_formula_unit": 0.0, "site_moments_μB": {"V": [1.85, -1.85]}, "list_of_orders": [{"order": "the ground state's order (spins opposed in 2/3 of the V–V pairs at 6.91 Å and all at 7.37 Å)", "energy_meV_per_magnetic_atom": -0.7}, {"order": "spins opposed in 2/3 of the V–V pairs at 6.91 Å and none at 7.37 Å", "energy_meV_per_magnetic_atom": -0.6}, {"order": "spins opposed in none of the V–V pairs at 6.91 Å and all at 7.37 Å", "energy_meV_per_magnetic_atom": -0.1}, {"order": "parallel spins", "energy_meV_per_magnetic_atom": 0}]}, "ground_state": {"method": "r²SCAN+U+rVV10", "program": "dft", "energy_above_hull_meV_per_atom": 48}, "notes_on_the_results": {"notes": ["By their coarse meshes of k-points, the list's energies can be several meV off.", "The lowest orders that were compared lie within 1 meV per magnetic atom of each other, so in this method the crystal would order only below about 10 K, if at all, unless other pairs of spins couple more strongly.", "The crystal's relaxation began in space group P312 with 9 atoms in the primitive cell, and didn't keep that symmetry.", "Spins are opposed in 2/3 of the V–V pairs at 6.91 Å and in all at 7.37 Å. The spins form alternating (1 1 −1) layers, 4.7 Å apart. With its spins parallel, the net moment is 2.00 μB per formula unit, which counts the spin outside the spheres too.", "This is the lowest state found from seven collinear starts. The list's distances and energies, per V, are from rougher runs with fewer k-points, on the structure relaxed from parallel spins. With the full k-points, and relaxed only where that promised a gain, this state lies 0.6 meV per V below parallel spins. Relaxing this order promised next to no gain, so its structure is the one to which the parallel start relaxed. The list leaves out the state without moments, which lies at +1909.", "The electrons with a U may settle in several states, and this is the lowest that a search found in this cell. The orbitals with a U have less symmetry than the starting structure, and the atoms were free to follow. A run that starts from free atoms' orbitals, with high parallel spins, ends instead in a metal. That lies 40 meV per atom above the lowest state that a search of the orbitals finds, with both on a starting guess that a learned potential had relaxed and DFT hadn't."]}}